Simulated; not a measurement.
{"formula": "Y2RhAu3Ga4", "space_group": "P-4m2", "property": "optical response and colour of a metal", "method": {"name": "r²SCAN", "program": "dft", "known_error": "In our tests on 21 metals, its reflectance near 633 nm missed the measured one by 4 percentage points in the median, but by 19 to 28 in copper, TiN and AuAl₂, and in an earlier test by 38 in VN."}, "notes": ["The spectrum is that of independent particles, without local fields or spin–orbit coupling. The free electrons' damping isn't calculated, but taken as 0.1 eV. The transitions between bands are smeared by 0.1 eV, and their lifetimes, which would smooth peaks and dips, are left out.", "A reflectance is a flat surface's at normal incidence, and the colour is that of its mirror reflection in daylight. They and ε are means over polarisations. The film is free-standing and has that mean ε, and the sunlight is AM1.5G. The sphere is far smaller than the wavelength, and a value for a range is a mean over photon energy.", "r²SCAN puts the filled d bands of Au too high, so any transitions from them begin too low, in a true metal by some tenths of an eV.", "The lowest plasmon is taken as the first energy at which ε₁ rises through zero with an ε₂ under 2, or under 5 if that zero is sharp. The strongest peak of energy loss can lie far higher. Over 8 eV ε₁ often grazes zero, so the plasmon can be many eV wide, and another zero could have counted. Its energy hasn't been tested against measurement."], "values": {"unscreened_plasma_energy_of_free_electrons_eV": 4.53, "least_unscreened_plasma_energy_over_polarisations_eV": 4.38, "polarisation_of_plasmon_and_onset": "none, as they are those of the mean ε", "lowest_plasmon_eV": 13.92, "interband_onset_eV": null, "reflectance_percent": {"450 nm": 47, "550 nm": 51, "633 nm": 54, "650 nm": 56}, "permittivity_at_633_nm": {"ε1": -2.7, "ε2": 15}, "interband_ε2": {"0.5 eV": 72, "0.75 eV": 37, "1 eV": 30, "1.25 eV": 23, "1.5 eV": 20, "2 eV": 15, "3 eV": 14, "5 eV": 6.0}, "plasmonic_quality_−ε1/ε2_at_633_nm": 0.18, "colour_CIELAB": {"L*": 77, "a*": 1, "b*": 4, "C*": 4}, "sunlight_absorbed_by_an_opaque_piece_percent": 40, "daylight_through_a_10_nm_film_percent": 29, "width_of_hyperbolic_range_eV": 0.0, "absorption_of_a_small_sphere_in_water_um2_per_um3": {"400 to 700 nm": 18, "700 to 1350 nm": 5.9}, "mean_interband_ε2_from_800_to_2500_nm": 32}, "structure": {"cell": {"a": 4.124, "c": 11.104}, "sites": [["Y", "2g", 0, 0.5, 0.245], ["Rh", "1a", 0, 0, 0], ["Au", "1b", 0.5, 0.5, 0], ["Au", "2g", 0, 0.5, 0.6444], ["Ga", "1c", 0.5, 0.5, 0.5], ["Ga", "1d", 0, 0, 0.5], ["Ga", "2g", 0, 0.5, 0.8683]], "relaxed_in": "r²SCAN", "starting_structure": "a calculated one from the Alexandria database"}, "ground_state": {"method": "r²SCAN", "program": "dft", "energy_above_hull_meV_per_atom": 48, "magnetic_order": "none"}, "notes_on_the_results": {"notes": ["The free electrons' plasma energy is 4.53 eV (4.6 across c and 4.4 along c). The mean ε₁ first rises through zero at 2.64 eV, but with an ε₂ of 13 that is too damped to count as a plasmon. The lowest zero that is sharp, or has little loss, is the plasmon at 13.92 eV.", "The mean ε₂ of the transitions between bands is already over 1 at 0.3 eV, the lowest energy that is looked at, so no onset is given. A clear window, in which it stays under 1 just above the plasmon, is looked for only where the plasmon lies under 5 eV.", "The absorption of a small sphere of it in water has no strong, clear peak between 0.5 and 5 eV, but rises to 76 μm² per μm³ by 5 eV. The sphere's plasmon needs ε₁ near −3.5 and a small ε₂.", "From 2.28 eV to 3.21 eV, ε₁ is negative for one polarisation and positive for another, and that is the widest of several such stretches. But to count as hyperbolic it has to be larger in size than ε₂ in both, and no such range is 0.05 eV wide. Within that stretch it comes nearest at 2.49 eV, where ε is −2.2 + 13i across c and 1.9 + 11i along c."]}, "run_times": {"this_property": ["r²SCAN single point with independent-particle optics (10 atoms, 324 k-points, 162-point k-mesh for the optics, 147 bands, k·p interpolation between the k-points): 1.8 min on 4 vCPUs (AMD EPYC)."]}}